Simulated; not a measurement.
{"formula": "Ba2WO3F4", "space_group": "Cc", "property": "point defect", "of": {"defect": "Pm on Ba's site", "site": ["Ba", "4a", 0, 0.1181, 0]}, "method": {"name": "HSE06 supercell at one k-point, with the atoms held where r²SCAN left them after a search in PBEsol, and corrected for its size, with the 4f electrons of Pm held in the core, as many as Pm³⁺ has", "program": "VASP 6.6.1, with our DFT code for the band gap and the permittivities, and pydefect 0.10.1 for the correction", "known_error": "This sort of defect wasn't checked systematically, but donors' levels deeper than 0.1 eV were 0.3 eV from measured ones on average, and anion vacancies' 0.5 eV; any level at which the 4f shell of Pm gains or loses an electron is missing, and so is any charge that needs one."}, "notes": ["Charges from +1 to −1 were calculated, in a supercell of 80 atoms whose images lie 11.5 Å apart. There, at one mean-value k-point, away from Γ, VASP relaxed twelve defect structures with PBEsol, and then, with r²SCAN, the best at each charge that the defect held. A relaxation stops, often at its first step in the second functional, once it is predicted to gain under 4 meV more in the first or 8 meV in the second, and that gain is counted. One that runs out of steps may have up to 50 meV left. The size correction (after Kumagai and Oba) uses a static permittivity of 10.4 to 19.5 by axis. Of two sites it is on the one that is lowest at a charge of +1, by 0.10 eV in PBEsol. Its other charges were started only there, and on another site its levels may differ.", "Only the nearest neighbours are listed, so longer bonds may be left out.", "In such a compound of W, HSE06's gap may be too wide as well as too narrow, and the levels' depths err with it.", "The remaining notes are on the crystal's structure and ground state.", "In a wide-gap oxide of Ti, V, Nb, Ta, Mo or W, the gap in r²SCAN is typically 0 to 15% below the measured edge of absorption, by our tests.", "With spin–orbit coupling a gap in r²SCAN is usually too narrow, so it needn't be nearer the real one than the gap without."], "caution": "Some of these results are doubtful; see the notes after them.", "structure": {"cell": {"a": 11.481, "b": 9.438, "c": 7.186, "beta": 126.06}, "sites": [["Ba", "4a", 0, 0.1181, 0], ["Ba", "4a", 0.2076, 0.3246, 0.6716], ["W", "4a", 0.3827, 0.031, 0.5483], ["O", "4a", 0.0583, 0.4077, 0.1783], ["O", "4a", 0.2833, 0.1835, 0.3929], ["O", "4a", 0.3674, 0.0607, 0.7919], ["F", "4a", 0.0022, 0.1507, 0.3785], ["F", "4a", 0.1886, 0.0834, 0.893], ["F", "4a", 0.32, 0.4628, 0.0567], ["F", "4a", 0.4619, 0.1664, 0.1905]], "relaxed_in": "r²SCAN", "starting_structure": "a calculated one from the Materials Project"}, "values": {"host_band_gap_eV": 5.29, "stable_charges": [1, 0], "further_charges_may_be_stable": true, "transition_levels": [{"charges": "+1/0", "above_valence_band_eV": null, "below_conduction_band_eV": null}]}, "ground_state": {"method": "r²SCAN", "program": "our DFT code", "energy_above_hull_meV_per_atom": 0, "magnetic_order": "none"}, "notes_on_the_results": {"notes": ["VASP then ran HSE06 on two of the defect's structures and on the perfect cell, with the atoms held. Those are the states that were stable in r²SCAN or might become so, and the hybrid hasn't tested any other charge. The valence-band top is the perfect cell's highest level, moved by r²SCAN's step from its k-point to the true top, and the gap of 5.3 eV is HSE06's by our DFT code. These values leave out spin–orbit coupling, which narrows the ground state's gap by 0.11 eV.", "As the Fermi level rises through the gap, the defect's charge goes from +1 to 0. (+1/0) isn't settled: at a charge of 0, the study in r²SCAN, with self-interaction taken out, traps its electron, and the hybrid binds it less than that study does, and by under 0.6 eV if at all, on a structure from that study. It isn't known whether the defect can turn negative.", "Counting from the valence-band top, the study from r²SCAN's energies, in the same gap, has (+1/0) at 4.27 eV. That study's energy at a charge of 0 isn't plain r²SCAN's, whose self-interaction tends to spread a carrier. The trapped electron's energy is taken from its orbital, as calculated in the same structure without that carrier.", "At a charge of +1, it has 6 F at 2.33 to 2.66 Å and 3 O at 2.59 to 2.79 Å, where Ba had 7 F at 2.69 to 3.01 Å and 3 O at 2.83 to 2.92 Å (of which 1 F is now 3.30 Å away).", "With self-interaction taken out, the study in r²SCAN traps an electron 1.03 eV from the conduction-band bottom, at a charge of 0. Methods can differ by half an eV or more on such a carrier, even on one structure.", "The 4f electrons of Pm are held in the core, so any band edge, level or trapping that they would bring is left out. At a charge of −1 the extra electrons spread widely from each of the search's usual starting structures that settled in PBEsol, whose conduction band lies too low. So four distorted starting structures were relaxed again at a k-point where that band lies 0.21 eV higher. None gave a settled structure with those electrons localised in the gap. A DX centre isn't ruled out.", "These further numbers aren't settled. A state at a charge of 0 isn't counted, since a carrier is bound less than in r²SCAN with its self-interaction taken out. If it is counted, then by HSE06's own states, at +1 and 0, (+1/0) lies 0.56 eV below the conduction-band bottom.", "No starting structure put a second electron into the first one's distortion, so a state with two may lie lower than any here, which would deepen its level or add one."]}, "run_times": {"this_property": ["Our DFT code, r²SCAN single point (20 atoms, 32 k-points): 19 s on 4 vCPUs (Intel Xeon).", "Our DFT code, HSE06 single point with band energies (20 atoms, 18 k-points, bands at 2 k-points): 53 s on 16 vCPUs (AMD EPYC).", "Our DFT code, r²SCAN single point with band energies (20 atoms, 60 k-points, bands at 4 k-points): 28 s on 4 vCPUs (Intel Xeon).", "Our DFT code, r²SCAN DFPT Γ-point phonons, permittivity and Born charges with their ground state (20 atoms, 32 k-points, further k-points of its own for the field's response): 57 s on 16 vCPUs (AMD EPYC).", "pydefect, finite-size charge corrections, 21 runs: 1 to 4 s each on 4 vCPUs, summing to 46 s.", "Its runs, timed or not, include those on the perfect crystal, and the semilocal search for the defect's structures."]}}